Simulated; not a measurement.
{"material": "A free film of tetragonal (P4₂/nmc) HfO2 with (101) faces, 5 layers of cations thick, at its crystal's own lattice, with 4 × (O replaced by NH) on each face of the cell", "series": ["A free film of tetragonal (P4₂/nmc) HfO2 with (101) faces, 5 layers of cations thick, at its crystal's own lattice, with both faces ended alike. What changes is the ending.", "A free film of HfO2 with faces that come from the fluorite cube's {111}, 5 layers of cations thick, at its crystal's own lattice, with 4 × (O replaced by NH) on each face of the cell. What changes is the phase and its face.", "A free film of tetragonal (P4₂/nmc) HfO2 with (101) faces, 5 layers of cations thick, at its crystal's own lattice, with n × (O replaced by NH) on each face of the cell. What changes is the number n.", "A free film of a compound in the phase tetragonal (P4₂/nmc) with (101) faces, 5 layers of cations thick, at its crystal's own lattice, with 4 × (O replaced by NH) on each face of the cell. What changes is the compound."], "method": "Plane-wave PAW DFT in VASP 6.6.1, with static nuclei and a 600 eV cutoff, on a neutral periodic film of Hf20O32N8H8 with 14 Å of vacuum and a dipole correction. It was cut from the crystal's r²SCAN+rVV10 structure (indexed on a cell of 3.565, 3.565 and 5.157 Å at 90.0°, 90.0° and 90.0°), with a face of 7.131 × 7.212 Å at 60.4°. Energies are on a 1×2 k-mesh that is shifted off Γ. Levels are on a 2×2 one with Γ, which can miss a band's edge, and so are HSE06's energies, as differences from r²SCAN+rVV10's. One-shot HSE06 is HSE06's energy and levels on r²SCAN+rVV10's orbitals, without self-consistency. There is no vibrational energy, substrate or electrode. The learned potential PET-MAD, with an electrostatic term of ours, relaxed 1440 arrangements of a face on 3 cuts of the crystal, with the inside held, and then 96 whole films. It also relaxed 8 starts made from the forms that like films take at another thickness or strain, in a smaller cell or in a like compound. With steps from PET-MAD, r²SCAN+rVV10 relaxed 7 structures, and this is the lowest that keeps the phase. The others ended +0.12, +0.15, +0.28, -0.34, -0.58 and -0.58 eV from it. No larger cell was searched, and no other phase unless this film or a like one fell into it. Every atom was free, with no symmetry. The other functionals' values are single points on that structure and on its crystal's. By our own marks, a film keeps its phase if at most a twentieth of its middle layers' bonds break, as few are new, and as vectors they lie within 0.3 Å of the crystal's on average, and keep 40% of the differences between their lengths. A bond that moves by over 1.2 Å counts as broken.", "known_errors": ["We have no measured energy for this sort of ending.", "The crystals' ionisation energies in HSE06, one-shot or self-consistent, against 9 from photoemission on oxides and GaN: 7% off on average (our mark is 10%), and 3 are too large in size; the changes between them are 71% off (mark 50%), and 24 of 27 go the right way. This missed our marks.", "A search with twice the effort, from another seed, found a lower form, by over 0.02 J/m², in 3 of 34 films with an ending or moved ions that keep their phase. The largest gain was 0.09 J/m², or 8% of their mean surface energy.", "The records give the forms so found, but a film with no such start may have missed as much.", "With hydrogen on the faces, the levels depend on which of several nearly tied arrangements is lowest. In 33 of our first 94 watered films with several forms, those within 0.1 eV of each other differed by over 0.5 eV in the vacuum's step, and by up to 1.9 eV, or 30% of an ionisation energy.", "In PBEsol, Quantum ESPRESSO's energies for each area differ from VASP's by 1.1% on average, in 82 of our bare films.", "On average over the 348 of our bare HfO2 films that had both, one-shot HSE06 differs from self-consistent HSE06 by 0.3% in the energy for each area, +0.05 eV (+0.6%) in the ionisation energy and +0.13 eV (+2.5%) in the gap.", "Another code, our DFT code, with its own PAW files, puts the polar, antipolar and tetragonal crystals' r²SCAN+rVV10 energies over the monoclinic's within 2.1 meV per cation of VASP's, and within 3.5%."], "doubts": ["Some of these results are doubtful; see the notes after them."], "thickness_at_the_crystal's_density_nm": 1.47, "r²SCAN+rVV10_phase": "Of the 64 bonds that its middle has as cut, it has broken 0, and it has made 0 new. As vectors they lie 0.04 Å from the crystal's, and have 88% of the differences between their lengths. The coordination there is 7.0. So it keeps its phase. It is only metastable, as another film that was found lies 0.58 eV a cell (29 meV per cation) lower in r²SCAN+rVV10, at the same lattice. Of the 64 bonds that that one's middle has as cut, it has broken 5, and it has made 0 new. As vectors they lie 0.26 Å from the crystal's, and have 124% of the differences between their lengths. The coordination there is 6.2. So it narrowly fails our marks, and is counted as having left its phase, though it may only be a distorted form of that. Of the compound's crystals that we calculated, each turned and strained to fit, the nearest to its middle is tetragonal (P4₂/nmc), with the atoms a root-mean-square 0.20 Å off, and the next is polar orthorhombic (Pmn2₁), at 0.24 Å. That is no close fit.", "energies": {"about": "The film's energy over that of its crystal and the gases, for the area of its two faces, so it's their mean. The cell takes up 8 NH3 and gives off 8 H2O, as free molecules at 0 K.", "surface_energy_J_per_m2": {"r²SCAN+rVV10": 3.146, "r²SCAN": 2.952, "PBEsol": 2.726, "LDA": 2.971, "one-shot HSE06": 2.715, "spread_as_percent_of_the_main_value": 14}, "the_compound's_usual_phase": "monoclinic (P2₁/c)", "the_film's_energy_over_that_phase's_crystal_and_the_gases_meV_per_cation": {"r²SCAN+rVV10": 1005.5, "r²SCAN": 971.2, "PBEsol": 895.5, "LDA": 943.5, "one-shot HSE06": 913.1}, "its_own_crystal's_part_of_that_meV_per_cation": {"r²SCAN+rVV10": 127.8, "r²SCAN": 147.5, "PBEsol": 134.8, "LDA": 114.6, "one-shot HSE06": 155.5}, "coverage": "8.95 × (O replaced by NH) per nm²", "energy_of_the_change_from_the_bare_film_eV": {"for": "each (O replaced by NH)", "r²SCAN+rVV10": 1.108, "r²SCAN": 1.141, "PBEsol": 1.036, "LDA": 1.042, "one-shot HSE06": 1.055, "methods_agree_on_the_sign": "yes"}}, "r²SCAN+rVV10_stress": {"about": "The film's stress beyond its crystal's, as the mean of its two faces. It's positive where a face would shrink, and x is along the cell's first axis.", "surface_stress_N_per_m": {"xx": 5.3, "yy": 5.6, "xy": -0.03}}, "levels_eV": {"the_top's_vacuum_over_the_bottom's": {"r²SCAN+rVV10": -0.01, "r²SCAN": -0.01, "PBEsol": -0.01, "LDA": -0.01}, "about_the_edges": "Against the vacuum beside each face. The film's own edges are its last filled and first empty levels, wherever in the film they lie. The crystal's edges are those of the bulk, placed by the mean potential at the middle layers' cations, so they leave out surface states and confinement.", "the_film's_own_edges": {"r²SCAN+rVV10": {"top": {"ionisation_energy": 4.92, "electron_affinity": 0.96}, "bottom": {"ionisation_energy": 4.93, "electron_affinity": 0.98}, "gap": 3.95}, "one-shot HSE06": {"top": {"ionisation_energy": 5.49, "electron_affinity": 0.72}, "bottom": {"ionisation_energy": 5.5, "electron_affinity": 0.73}, "gap": 4.77}}, "the_crystal's_edges": {"r²SCAN+rVV10": {"top": {"ionisation_energy": 6.03, "electron_affinity": 0.86}, "bottom": {"ionisation_energy": 6.05, "electron_affinity": 0.87}, "gap": 5.18}, "one-shot HSE06": {"top": {"ionisation_energy": 6.74, "electron_affinity": 0.39}, "bottom": {"ionisation_energy": 6.75, "electron_affinity": 0.41}, "gap": 6.35}}, "change_in_the_crystal's_ionisation_energy_from_the_bare_film_as_the_faces'_mean": {"r²SCAN+rVV10": -1.64, "one-shot HSE06": -1.63, "methods_agree_on_the_sign": "yes"}}, "r²SCAN+rVV10_structure": {"about": "Coordinations are Hoppe's effective ones, with their weighted bond lengths. An anion's charge is Bader's, with its hydrogens'. A face's anions are those down to 1.2 Å under its outer layer of cations.", "space_group_within_0.05_A": "P2_1/m", "its_cut_leaves_two_like_faces": true, "the_crystal": {"coordination": 6.8, "bond_A": 2.143, "bader_charge_e": 2.68, "anions": ["8 O on 4 cations at 2.21 Å, -1.34 e"]}, "layers_of_cations_from_the_top": {"coordination": [6.5, 7.2, 7.0, 7.2, 6.5], "bond_A": [2.21, 2.155, 2.153, 2.155, 2.21], "bader_charge_e": [2.59, 2.68, 2.68, 2.68, 2.59]}, "spacings_between_them_A": [2.895, 2.924, 2.924, 2.896], "their_changes_from_the_crystal's_percent": [-1.3, -0.3, -0.3, -1.3], "each_face's_anions_and_any_foreign_ones_inside": {"top": ["4 NH on 3 cations at 2.29 Å, -1.25 e", "4 O on 4 cations at 2.19 Å, -1.34 e"], "bottom": ["4 NH on 3 cations at 2.29 Å, -1.25 e", "4 O on 4 cations at 2.19 Å, -1.34 e"]}, "cell_A": [[7.131, 0.0, 0.0], [3.565, 6.269, 0.0], [0.0, 0.0, 29.7]], "fractional_positions": {"H": "0.4461 0.6069 0.7648; 0.9462 0.6070 0.7648; 0.9672 0.0651 0.7612; 0.4673 0.0652 0.7612; 0.4567 0.5849 0.2388; 0.9567 0.5851 0.2388; 0.9779 0.0432 0.2352; 0.4780 0.0432 0.2352", "N": "0.4506 0.5978 0.7305; 0.9506 0.5978 0.7305; 0.9645 0.0701 0.7268; 0.4646 0.0701 0.7268; 0.4593 0.5802 0.2732; 0.9594 0.5802 0.2732; 0.9734 0.0523 0.2695; 0.4735 0.0524 0.2695", "Hf": "0.7935 0.9126 0.6970; 0.2935 0.9125 0.6970; 0.7899 0.4197 0.6949; 0.2899 0.4197 0.6949; 0.1274 0.2443 0.5992; 0.6274 0.2443 0.5992; 0.1256 0.7480 0.5977; 0.6256 0.7480 0.5977; 0.9632 0.5729 0.5003; 0.4632 0.5729 0.5003; 0.4610 0.0773 0.4997; 0.9609 0.0773 0.4997; 0.2985 0.9021 0.4023; 0.7985 0.9021 0.4023; 0.2965 0.4059 0.4008; 0.7966 0.4059 0.4008; 0.6341 0.2305 0.3051; 0.1341 0.2304 0.3051; 0.6305 0.7377 0.3030; 0.1305 0.7377 0.3030", "O": "0.1116 0.2759 0.6729; 0.6116 0.2762 0.6729; 0.6354 0.7281 0.6677; 0.1356 0.7281 0.6677; 0.7792 0.9404 0.6274; 0.2793 0.9405 0.6274; 0.3040 0.3908 0.6191; 0.8042 0.3909 0.6191; 0.4450 0.6091 0.5777; 0.9450 0.6093 0.5777; 0.9737 0.0512 0.5698; 0.4741 0.0513 0.5698; 0.1128 0.2733 0.5290; 0.6129 0.2734 0.5290; 0.6429 0.7133 0.5201; 0.1430 0.7134 0.5201; 0.7811 0.9369 0.4799; 0.2811 0.9371 0.4799; 0.3109 0.3768 0.4710; 0.8112 0.3769 0.4710; 0.4500 0.5989 0.4302; 0.9501 0.5990 0.4302; 0.9790 0.0408 0.4223; 0.4791 0.0410 0.4223; 0.1198 0.2593 0.3809; 0.6198 0.2595 0.3809; 0.6447 0.7096 0.3726; 0.1449 0.7097 0.3726; 0.7884 0.9221 0.3323; 0.2886 0.9222 0.3323; 0.3124 0.3739 0.3271; 0.8125 0.3741 0.3271"}}, "notes_on_the_results": {"doubts": ["Any faces with which it leaves its phase are passed over, so its faces needn't be those that it has at other thicknesses.", "The bare film that its change counts from is only metastable, 0.09 J/m² over one that has left the phase, in r²SCAN+rVV10.", "No barrier towards the lower film was calculated, so this one may only rest on a shoulder on the way there."]}, "run_times": ["a crystal's r²SCAN+rVV10 relaxation in VASP, with steps from PET-MAD, 6 runs (12 atoms): 264 to 519 s each on 8 vCPUs (AMD EPYC).", "a search of the faces with the learned potential PET-MAD, 7 runs (60 to 68 atoms): 212 to 670 s each on 16 vCPUs (AMD EPYC, Intel Xeon).", "a film's r²SCAN+rVV10 relaxation in VASP, with steps from PET-MAD, 10 runs (60 to 68 atoms): 633 to 2,138 s each on 16 vCPUs (AMD EPYC, Intel Xeon).", "relaxations with the learned potential PET-MAD, 4 runs (60 to 68 atoms): 57 to 87 s each on 8 vCPUs (AMD EPYC, Intel Xeon).", "a film's single points in VASP, in r²SCAN+rVV10, r²SCAN, PBEsol and the LDA, with Bader's charges by critic2, 2 runs (60 to 68 atoms): 997 to 1,176 s each on 16 vCPUs (AMD EPYC, Intel Xeon).", "a film's one-shot HSE06 single point in VASP, after one in r²SCAN+rVV10, 2 runs (60 to 68 atoms): 1,121 to 1,180 s each on 16 vCPUs (AMD EPYC).", "a crystal's single points in VASP, in r²SCAN+rVV10, r²SCAN, PBEsol and the LDA, with Bader's charges by critic2, 2 runs (12 atoms): 244 to 288 s each on 8 vCPUs (AMD EPYC).", "a crystal's one-shot HSE06 single point in VASP, after one in r²SCAN+rVV10, 3 runs (12 atoms): 135 to 234 s each on 8 vCPUs (AMD EPYC).", "a crystal's r²SCAN+rVV10 relaxation in VASP, with steps from PET-MAD, 3 runs (12 to 24 atoms): 415 to 482 s each on 16 vCPUs (AMD EPYC).", "a crystal's single points in VASP, in r²SCAN+rVV10, r²SCAN, PBEsol and the LDA, with Bader's charges by critic2 (12 atoms): 176 s on 16 vCPUs (AMD EPYC).", "a molecule's r²SCAN+rVV10 relaxation in VASP, and its single points in the other functionals, 2 runs (3 to 4 atoms): 344 to 457 s each on 16 vCPUs (AMD EPYC, Intel Xeon)."]}